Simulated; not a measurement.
{"material": "amorphous SiO₂/largely crystalline HfO₂ with an oxide layer of 50% Cs and 50% Hg", "family": "dipole layers between amorphous silica and largely crystalline hafnia", "design": {"dopant": "Hg", "codopant": "Cs", "share": 50}, "added_cations_1e14_per_cm2": {"Cs": 3.63, "Hg": 3.63}, "method": "Learned potentials made this structure. NEP89 quenched the two films, and PET-MAD relaxed them, and then, with every mass set to 25 u, melted the middle of the stack at 5000 K, held it at 3200 K for 4.5 ps, cooled it to 1400 K in 9 ps and then to 100 K, and relaxed it. r²SCAN at 500 eV (PAW, Γ point, dipole correction) then relaxed it for up to 12 steps, towards 0.12 eV/Å. Atoms tagged 0 stayed where the potentials put them, and those tagged 2 moved as one body. The undoped stacks' and crystalline oxides' values were calculated beforehand in the DFT code, with the same PAW files. A threshold shift is the vacuum step of a blank, which is the same stack with a layer of HfO₂, less this stack's.", "check_against_measurements": "This method missed its check: for six elements, differences between mean shifts were 0.32 V off, where 0.25 was allowed and predicting no change gives 0.44. That supports a large change's direction, and not its size. The other quantities are unchecked. No measured shift was compared for Cs. No measured shift was compared for Hg.", "limits": "There is no silicon channel, gate metal or fixed charge, and the layer was put at the interface by hand. The potentials have no explicit long-range electrostatics. PET-MAD's energies favour large dipoles more than r²SCAN's do, so it probably exaggerates differences between layers. The slab's free faces can set its gap. The melt's height is fixed by an assumed volume for each oxide, which the added thickness mostly repeats.", "note": "This is one small glass. Its step scatters from glass to glass by 0.6 to 1.2 V, depending on the layer, so only the mean of many is a prediction. A state's shares are as the DFT code divides it among the atoms, and another division would give other shares.", "zero_of_the_shifts": "The blank only adds HfO₂ to HfO₂, which should shift nothing, yet its vacuum step lies 0.26 ± 0.05 V from that of the stack with no layer, for an unknown cause. So the zero of these shifts is unsure by about that much, and those from the blank were mostly more negative than the measured ones.", "threshold_shift_of_all_cells_V": {"mean": -1.656, "standard_error": 0.107, "cells": 99, "mean_from_the_stack_with_no_layer": -1.392}, "r2SCAN": {"vacuum_step_hafnia_less_silica_eV": -0.503, "slab_gap_eV": 2.837, "highest_filled_state_shares": {"O": 0.79, "Si": 0.01, "Hf": 0.05, "Cs": 0.01, "Hg": 0.13}, "lowest_empty_state_shares": {"O": 0.52, "Si": 0.04, "Hf": 0.02, "Cs": 0.03, "Hg": 0.39}, "threshold_shift_V": -0.879, "largest_force_left_eV_per_angstrom": 0.517, "dopants": {"Cs": {"effective_coordination_number": 6.7, "oxygen_bond_angstrom": 3.174, "share_of_its_oxygens_on_Si": 0.46, "share_of_its_oxygens_on_Hf": 0.54}, "Hg": {"effective_coordination_number": 2.41, "oxygen_bond_angstrom": 2.081, "share_of_its_oxygens_on_Si": 0.67, "share_of_its_oxygens_on_Hf": 0.33}}, "Si_O_Si_bridges": 45, "oxygens_on_one_Si": 6, "O_O_bonds": 0}, "structure_from_the_learned_potentials": {"cell_angstrom": [10.5, 10.5, 30.0], "elements": "O O O O O O O O Si O Si O O O Si O Si O O Si O Si O O Si Si Si O O O Si O O O Si O Si O O O Si O O O O O O O O Si Si Si Si O Si O O O O Si O O Si O Si O Si O O O Si Si Hf O O Hf Hf O O O O Hf O O O O O Hf O Hf O O O O Hf O O Hf O Hf O Hf O O O O O O Hf O O O O Hf Hf Hf O Hf O O Hf O O O Hf O Hf O O O Hf Hf O O Hf O Hf O O O Hf O Hf O O Cs Hg Hg Cs Hg O Cs O O O Hg O Cs", "tags": "00101010110110110010100000011110010101010110100010100010111100111010101121212222121221211112112121121212221122221211212211212212212211211112121111111111111111", "positions_angstrom": [[5.346, 7.885, 5.626], [6.791, 5.822, 6.026], [6.188, 0.724, 10.254], [0.037, 2.566, 6.842], [5.718, 5.776, 11.852], [3.437, 4.273, 8.26], [9.964, 4.802, 9.717], [1.665, 0.792, 5.873], [3.543, 8.708, 11.413], [8.393, 1.996, 10.503], [1.586, 2.216, 6.636], [7.331, 5.174, 9.991], [10.235, 7.907, 10.994], [2.336, 8.826, 7.372], [7.73, 0.709, 9.702], [1.59, 1.422, 13.37], [7.77, 0.373, 6.474], [4.191, 5.452, 6.002], [7.759, 3.957, 12.271], [1.474, 7.513, 7.848], [5.068, 1.551, 12.493], [8.383, 5.905, 6.296], [7.542, 0.557, 8.07], [5.347, 9.317, 7.822], [9.937, 8.491, 6.086], [5.214, 8.133, 8.937], [2.143, 9.734, 6.011], [10.27, 3.262, 11.84], [5.685, 3.391, 10.765], [3.908, 8.551, 9.838], [9.707, 9.428, 11.308], [5.153, 6.782, 8.021], [8.458, 3.424, 8.161], [3.036, 10.154, 11.907], [2.932, 2.97, 9.076], [4.858, 8.25, 12.263], [5.375, 6.476, 6.424], [7.396, 7.515, 12.602], [8.534, 5.994, 7.921], [2.328, 7.687, 11.781], [9.028, 3.075, 6.663], [8.62, 1.683, 13.252], [1.764, 3.503, 10.094], [8.937, 9.77, 6.175], [1.015, 5.577, 11.537], [9.098, 7.178, 5.549], [3.725, 9.862, 5.57], [1.899, 6.135, 7.069], [8.64, 9.938, 10.187], [8.52, 4.809, 9.031], [6.109, 7.371, 11.683], [2.922, 4.879, 6.83], [5.168, 9.394, 6.193], [10.449, 7.977, 7.54], [8.234, 8.395, 13.735], [0.84, 8.941, 5.307], [6.318, 7.843, 10.119], [0.508, 10.389, 11.4], [9.057, 9.42, 12.768], [1.584, 10.482, 12.639], [6.382, 10.398, 5.76], [2.355, 1.893, 8.022], [1.112, 7.072, 10.904], [3.862, 2.013, 9.995], [8.762, 2.634, 12.009], [8.192, 1.866, 5.966], [5.193, 1.852, 10.918], [2.261, 3.598, 6.038], [1.614, 7.092, 9.382], [8.988, 4.465, 5.811], [0.502, 4.219, 10.784], [6.628, 4.551, 11.286], [3.92, 2.415, 24.268], [10.291, 0.692, 16.958], [2.631, 4.168, 24.638], [5.661, 7.754, 18.993], [1.255, 4.167, 23.168], [0.133, 9.418, 22.872], [7.912, 5.91, 22.678], [7.907, 9.412, 22.677], [1.487, 2.486, 18.953], [3.917, 9.415, 24.269], [6.666, 7.707, 20.983], [5.386, 5.916, 22.87], [5.071, 7.665, 24.689], [6.792, 4.216, 21.013], [2.659, 9.416, 22.686], [5.591, 4.414, 19.332], [4.759, 4.304, 17.509], [2.998, 3.38, 17.653], [4.426, 6.314, 19.702], [7.877, 7.664, 24.63], [6.752, 0.697, 21.067], [5.213, 7.552, 17.083], [1.254, 7.668, 23.17], [9.268, 4.174, 20.96], [2.626, 0.666, 24.64], [2.56, 9.502, 20.465], [1.918, 7.606, 20.896], [3.923, 5.915, 24.266], [9.17, 0.482, 20.16], [6.506, 4.167, 23.163], [4.008, 0.672, 20.969], [10.317, 7.668, 24.693], [5.073, 4.166, 24.691], [2.629, 7.668, 24.642], [1.949, 5.901, 15.489], [1.465, 4.128, 21.068], [9.165, 9.415, 24.261], [2.662, 5.919, 22.685], [0.135, 2.418, 22.872], [5.381, 9.418, 22.873], [1.956, 5.062, 18.683], [9.167, 2.417, 24.262], [5.397, 0.618, 19.528], [0.186, 0.882, 18.838], [5.069, 0.667, 24.693], [2.813, 2.263, 20.603], [7.876, 0.668, 24.626], [10.316, 0.666, 24.69], [0.112, 4.16, 19.441], [3.92, 1.819, 18.69], [7.878, 4.169, 24.639], [4.252, 9.244, 19.354], [6.498, 0.667, 23.161], [7.909, 2.424, 22.678], [8.049, 9.356, 20.621], [0.138, 5.918, 22.877], [10.32, 4.165, 24.692], [1.415, 0.736, 21.023], [1.252, 0.667, 23.168], [9.167, 5.914, 24.264], [2.566, 2.644, 16.014], [9.563, 5.686, 18.912], [6.501, 7.667, 23.16], [3.964, 3.953, 20.462], [2.71, 5.752, 20.484], [6.797, 9.549, 18.97], [1.396, 9.773, 18.903], [2.661, 2.413, 22.686], [8.284, 6.007, 20.49], [5.383, 2.418, 22.873], [8.065, 2.464, 20.499], [9.392, 2.652, 18.923], [9.157, 7.434, 14.608], [9.882, 8.051, 17.384], [0.554, 1.206, 15.157], [1.122, 7.476, 14.436], [7.44, 5.118, 15.617], [3.582, 6.678, 16.352], [6.489, 2.451, 19.171], [3.097, 3.89, 13.388], [1.325, 9.453, 13.871], [6.894, 5.981, 18.945], [9.215, 7.816, 20.463], [6.654, 0.453, 13.374], [7.177, 9.314, 14.566], [3.945, 10.354, 15.644]]}, "structure_after_r2SCAN": {"cell_angstrom": [10.5, 10.5, 30.0], "elements": "O O O O O O O O Si O Si O O O Si O Si O O Si O Si O O Si Si Si O O O Si O O O Si O Si O O O Si O O O O O O O O Si Si Si Si O Si O O O O Si O O Si O Si O Si O O O Si Si Hf O O Hf Hf O O O O Hf O O O O O Hf O Hf O O O O Hf O O Hf O Hf O Hf O O O O O O Hf O O O O Hf Hf Hf O Hf O O Hf O O O Hf O Hf O O O Hf Hf O O Hf O Hf O O O Hf O Hf O O Cs Hg Hg Cs Hg O Cs O O O Hg O Cs", "tags": "00101010110110110010100000011110010101010110100010100010111100111010101121212222121221211112112121121212221122221211212211212212212211211112121111111111111111", "positions_angstrom": [[5.346, 7.885, 5.626], [6.791, 5.822, 6.026], [6.18, 0.695, 10.243], [0.037, 2.566, 6.842], [5.694, 5.775, 11.806], [3.437, 4.273, 8.26], [9.983, 4.814, 9.673], [1.665, 0.792, 5.873], [3.555, 8.716, 11.427], [8.356, 2.001, 10.506], [1.586, 2.216, 6.636], [7.347, 5.174, 10.003], [10.275, 7.943, 10.94], [2.336, 8.826, 7.372], [7.727, 0.705, 9.694], [1.706, 1.675, 13.094], [7.77, 0.373, 6.474], [4.191, 5.452, 6.002], [7.713, 3.947, 12.283], [1.474, 7.513, 7.848], [5.127, 1.569, 12.49], [8.383, 5.905, 6.296], [7.542, 0.557, 8.07], [5.347, 9.317, 7.822], [9.937, 8.491, 6.086], [5.214, 8.133, 8.937], [2.143, 9.734, 6.011], [10.217, 3.317, 11.811], [5.693, 3.374, 10.727], [3.918, 8.546, 9.85], [9.771, 9.478, 11.221], [5.153, 6.782, 8.021], [8.458, 3.424, 8.161], [3.073, 10.17, 11.899], [2.932, 2.97, 9.076], [4.88, 8.246, 12.263], [5.375, 6.476, 6.424], [7.427, 7.486, 12.527], [8.534, 5.994, 7.921], [2.334, 7.704, 11.803], [9.028, 3.075, 6.663], [8.662, 1.715, 13.267], [1.767, 3.511, 10.094], [8.937, 9.77, 6.175], [1.007, 5.598, 11.513], [9.098, 7.178, 5.549], [3.725, 9.862, 5.57], [1.899, 6.135, 7.069], [8.69, 9.956, 10.106], [8.52, 4.809, 9.031], [6.11, 7.361, 11.65], [2.922, 4.879, 6.83], [5.168, 9.394, 6.193], [10.449, 7.977, 7.54], [8.286, 8.398, 13.59], [0.84, 8.941, 5.307], [6.33, 7.85, 10.1], [0.555, 10.449, 11.322], [9.068, 9.455, 12.651], [1.618, 10.645, 12.58], [6.382, 10.398, 5.76], [2.355, 1.893, 8.022], [1.14, 7.093, 10.891], [3.861, 2.011, 9.997], [8.733, 2.64, 12.003], [8.192, 1.866, 5.966], [5.202, 1.838, 10.898], [2.261, 3.598, 6.038], [1.66, 7.097, 9.376], [8.988, 4.465, 5.811], [0.499, 4.238, 10.762], [6.613, 4.543, 11.271], [3.61, 3.981, 23.677], [9.804, 2.192, 16.426], [2.321, 5.734, 24.047], [5.371, 9.308, 18.425], [0.945, 5.733, 22.577], [-0.177, 10.983, 22.281], [7.602, 7.476, 22.087], [7.597, 10.978, 22.086], [1.154, 4.064, 18.336], [3.607, 10.981, 23.678], [6.339, 9.274, 20.394], [5.076, 7.482, 22.279], [4.761, 9.231, 24.098], [6.484, 5.754, 20.414], [2.349, 10.981, 22.095], [5.24, 5.94, 18.756], [4.509, 5.635, 16.931], [2.595, 4.909, 16.928], [4.07, 7.867, 19.008], [7.567, 9.23, 24.039], [6.445, 2.263, 20.482], [4.983, 9.233, 16.494], [0.944, 9.234, 22.579], [8.959, 5.722, 20.386], [2.316, 2.231, 24.049], [2.242, 11.076, 19.89], [1.611, 9.183, 20.31], [3.613, 7.481, 23.675], [8.874, 2.032, 19.574], [6.196, 5.732, 22.572], [3.694, 2.243, 20.418], [10.008, 9.234, 24.102], [4.763, 5.732, 24.1], [2.319, 9.234, 24.05], [2.378, 6.47, 15.265], [1.149, 5.688, 20.482], [8.856, 10.981, 23.67], [2.353, 7.485, 22.094], [-0.175, 3.983, 22.281], [5.072, 10.983, 22.282], [1.604, 6.621, 18.111], [8.857, 3.982, 23.671], [5.061, 2.184, 18.969], [-0.126, 2.433, 18.268], [4.759, 2.232, 24.102], [2.504, 3.849, 19.994], [7.566, 2.234, 24.035], [10.006, 2.232, 24.099], [-0.205, 5.718, 18.877], [3.596, 3.413, 18.183], [7.568, 5.734, 24.048], [3.945, 10.791, 18.818], [6.189, 2.233, 22.57], [7.599, 3.99, 22.087], [7.732, 10.922, 20.031], [-0.172, 7.484, 22.286], [10.01, 5.73, 24.101], [1.098, 2.313, 20.41], [0.942, 2.233, 22.577], [8.857, 7.48, 23.673], [2.033, 3.679, 15.629], [9.231, 7.227, 18.33], [6.191, 9.233, 22.569], [3.655, 5.555, 19.951], [2.388, 7.318, 19.876], [6.481, 11.118, 18.39], [1.118, 11.347, 18.279], [2.351, 3.979, 22.095], [7.953, 7.546, 19.899], [5.073, 3.983, 22.282], [7.752, 4.014, 19.92], [9.066, 4.213, 18.316], [9.24, 7.457, 14.47], [9.381, 9.604, 16.766], [0.276, 1.994, 14.61], [0.858, 7.649, 14.34], [7.916, 4.705, 15.62], [3.749, 7.835, 15.87], [6.208, 3.984, 18.574], [3.307, 4.255, 13.16], [1.268, 9.752, 13.88], [6.548, 7.512, 18.384], [8.874, 9.37, 19.858], [6.388, 0.279, 13.435], [7.287, 9.308, 14.49], [3.15, 11.416, 15.745]]}, "run_times": ["melt and quench of 2 cells with the learned potential PET-MAD, 64 runs (158 atoms): 2,548 to 8,130 s each on 4 vCPUs (AMD EPYC, Intel Xeon).", "r²SCAN relaxation, 119 runs (158 atoms): 164 to 1,508 s each on 16 vCPUs (AMD EPYC, Intel Xeon).", "HSE06 single point, 3 runs (158 atoms): 474 to 675 s each on 16 vCPUs (AMD EPYC)."]}